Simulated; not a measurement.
{"formula": "BiS2", "space_group": "C2/m", "property": "point defect", "of": {"defect": "As on S's site", "site": ["S", "4i", 0.4229, 0, 0.4653]}, "method": {"name": "r²SCAN+rVV10 supercell at one k-point, searched from several starting structures in PBEsol, corrected for its size, and set against HSE06's band edges", "program": "VASP 6.6.1, with our DFT code for the band edges and the permittivity, and pydefect 0.10.1 for the correction", "known_error": "Twenty-four acceptors' levels were 0.26 eV from measured ones on average, and mostly too deep; formation energies were 0.5 eV off for Schottky and Frenkel pairs, nearly all in halides, and a like calculation of neutral oxygen vacancies was 0.8 eV off."}, "notes": ["Charges from +3 to −1 were calculated, in a supercell of 48 atoms whose images lie 10.0 Å apart. There, at one mean-value k-point, away from Γ, VASP relaxed 17 defect structures with PBEsol, and then, with r²SCAN+rVV10, the best at each charge that the defect held. A relaxation stops, often at its first step in the second functional, once it is predicted to gain under 4 meV more in the first or 8 meV in the second, and that gain is counted. One that runs out of steps may have up to 50 meV left. The size correction (after Kumagai and Oba) uses a static permittivity of 18 to 112 by axis. Of three sites it is on the one that is lowest at a charge of −1, by 0.08 and 0.60 eV in PBEsol. Its other charges were started only there, and on another site its levels may differ. Of the four sites that S has, only three were calculated.", "Only the nearest neighbours are listed, so longer bonds may be left out.", "The remaining notes are on the crystal's structure and ground state.", "Without spin–orbit coupling, the gap in r²SCAN+rVV10 of a compound of Pb, Bi or Po can be far wider than the real one, as it is in PbTe and Bi₂Te₃.", "With spin–orbit coupling a gap in r²SCAN+rVV10 is usually too narrow, so it needn't be nearer the real one than the gap without."], "structure": {"cell": {"a": 15.835, "b": 4.021, "c": 11.403, "beta": 127.46}, "sites": [["Bi", "4i", 0.1053, 0, 0.3844], ["Bi", "4i", 0.203, 0, 0.1047], ["S", "4i", 0.1565, 0, 0.8409], ["S", "4i", 0.2866, 0, 0.6509], ["S", "4i", 0.4229, 0, 0.4653], ["S", "4i", 0.4642, 0, 0.052]], "relaxed_in": "r²SCAN+rVV10", "starting_structure": "a calculated one from the Materials Project"}, "values": {"host_band_gap_eV": 1.69, "stable_charges": [3, 1, -1], "transition_levels": [{"charges": "+3/+1", "above_valence_band_eV": 0.47, "below_conduction_band_eV": 1.22}, {"charges": "+1/-1", "above_valence_band_eV": 0.53, "below_conduction_band_eV": 1.16}], "formation_energy_with_fermi_level_at_valence_band_top_eV": {"+3": -0.1, "+2": 0.54, "+1": 0.85, "0": 1.54, "-1": 1.91}, "formation_energy_with_fermi_level_in_mid_gap_eV": 1.06, "growth_for_these_energies": {"favours_the_defect": "most", "chemical_potentials_from_elements_at_0_K_eV": {"As": -0.43, "S": 0.0}, "in_equilibrium_with": ["the phases into which the crystal would decompose, in its place", "elemental S", "solid As₂S₃ from the Materials Project"]}, "capture_of_a_carrier": {"charge_before": 0, "captures": "electron", "zero_phonon_line_eV": 1.33, "relaxation_energy_eV": 0.4, "mean_phonon_energy_meV": 21, "huang_rhys_factor": 19.4, "classical_barrier_to_nonradiative_capture_eV": 0.53, "emission_peak_if_radiative_eV": 0.92, "emission_width_at_300_K_eV": 0.35}}, "ground_state": {"method": "r²SCAN+rVV10", "program": "our DFT code", "energy_above_hull_meV_per_atom": 11, "magnetic_order": "none"}, "notes_on_the_results": {"notes": ["Aligned by the mean electrostatic potential, HSE06's valence-band top lies 0.27 eV below r²SCAN+rVV10's, and its conduction-band bottom 0.13 eV above r²SCAN+rVV10's, whose gap is 1.30 eV with the supercell's settings. These values leave out spin–orbit coupling, which narrows the ground state's gap by 0.40 eV. Unless it is said below, a deep level stays put while those edges move, so its depth changes by that edge's shift.", "The level (+3/+1) takes more than one electron at once (negative U), and there the charge +2 lies 0.16 eV higher. The level (+1/−1) takes more than one electron at once (negative U), and there the charge 0 lies 0.16 eV higher.", "At a charge of −1, it has 1 S at 2.23 Å, where S had 1 S at 2.06 Å. At a charge of +1, it has 2 S at 2.24 to 2.33 Å, where S had 1 S at 2.06 Å, and lies 0.9 Å off the site. At a charge of +3, it has 3 S at 2.20 to 2.34 Å, where S had 1 S at 2.06 Å, and lies 1.3 Å off the site.", "These energies put the crystal 11 meV per atom above its competing phases of other formulas, which is within the functional's error, so it is taken as level with them, which narrows the chemical potentials' range or fixes them.", "At a charge of 0 the defect can capture an electron from the conduction-band bottom, which frees 1.33 eV. The atoms then move, by 4.2 amu^½ Å in mass-weighted distance, and give 0.40 eV to phonons, so the emission peaks at 0.92 eV. Of that relaxation, 0.12 eV is the correction for the cell's size, mostly for the ions' polarisation beyond it. The motion and its forces are only those within the cell. By the forces that set off that motion, the phonons' mean energy is 21 meV, and so the Huang–Rhys factor is 19. That makes the band 0.21 eV wide at half its height in the cold, and 0.35 eV at 300 K. The two states' parabolas cross 0.53 eV up, which is the classical barrier to capture without light. Any error in HSE06's gap passes into these energies. This capture is at the level (0/−1), 0.37 eV above the valence-band top and 1.33 eV below the conduction-band bottom. That isn't among the levels above, since the state at a charge of 0 misses being stable by 0.16 eV where it comes nearest. In that state, with one unpaired electron and 35% of the atoms' spin on one As, it has 1 S at 2.19 Å, where S had 1 S at 2.06 Å. Stiff modes rule the phonons' mean energy, so the Huang–Rhys factor is a lower bound. In our tests in GaN, this method's emission peaks were 0.15 to 0.9 eV too low.", "With the Fermi level less than 0.03 eV above the valence-band top its energy is below zero, so it would form until it had pushed the Fermi level back."]}, "run_times": {"this_property": ["Our DFT code, r²SCAN single point, 2 runs (12 atoms): 6 s (40 k-points) and 11 s (135 k-points) on 4 vCPUs.", "Our DFT code, r²SCAN single point with band energies, 3 runs (12 atoms, 40 k-points): from 6 s (bands at 63 k-points) to 8 s (bands at 87 k-points) on 16 vCPUs (AMD EPYC), summing to 21 s.", "Our DFT code, r²SCAN single point with band energies, 2 runs (12 atoms): 9 s (81 k-points, bands at 4 k-points) and 11 s (40 k-points, bands at 26 k-points) on 4 vCPUs (AMD EPYC).", "Our DFT code, HSE06 single point with band energies (12 atoms, 81 k-points, bands at 8 k-points): 4.2 min on 16 vCPUs (AMD EPYC).", "Our DFT code, r²SCAN DFPT Γ-point phonons, permittivity and Born charges with their ground state (12 atoms, 60 k-points, further k-points of its own for the field's response): 75 s on 16 vCPUs (AMD EPYC).", "Our DFT code, r²SCAN DFPT Γ-point phonons with their ground state (12 atoms, 240 k-points): 70 s on 16 vCPUs (AMD EPYC).", "pydefect, finite-size charge corrections, 36 runs: 2 to 3 s each on 4 vCPUs, summing to 79 s.", "Its runs, timed or not, include those on the perfect crystal, and any on an element, but not those behind its hull of competing phases."]}}